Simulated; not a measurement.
{"formula": "Ba3Ru2O9", "space_group": "R-3c", "property": "surface energy and work function", "of": {"face": "(1 0 -1 1)", "termination": "O (out of BaO2), with BaO (out of BaO2) at 1.17 Å and O at 1.30 Å beneath it as cut"}, "method": {"name": "r²SCAN on a slab", "program": "dft", "known_error": "In our r²SCAN tests on four faces of Fe and Ni, work functions were 0.25 to 1.0 eV too low, and Fe's mean surface energy matched measurement; other magnets' are untested."}, "notes": ["The slab was started in the crystal's magnetic order, and no other was tried at the face.", "The surface stress is rough: in our test on one face of a metal, it went from 0.8 to 1.9 N/m with the mesh and the thickness.", "The moments are sizes, for each element's outermost atoms, however deep those lie. Each is within a sphere whose radius is about 0.4 of its atom's shortest bond, so a change in that bond at the face changes the value by that alone.", "The cut isn't flat, but goes round some atoms.", "The cut breaks 32.9 Ba–O (2.84 to 2.97 Å) bonds per nm², for the two new faces together.", "The slab is bare and stoichiometric. A learned potential (PET-OMat) chose its cut and starting positions, from which r²SCAN relaxed it. A reconstruction may have been missed, and no other thickness was tried.", "The remaining notes are on the crystal's structure and ground state.", "Without a U, r²SCAN can turn an insulating oxide or halide with moments into a metal.", "r²SCAN can give a metal moments that are too large, or that the real one lacks, and can choose the wrong order."], "caution": "The crystal's structure or ground state is in some doubt; see the notes after the results.", "structure": {"cell": {"a": 10.013, "c": 13.894}, "sites": [["Ba", "18e", 0.3329, 0, 0.25], ["Ru", "12c", 0, 0, 0.1476], ["O", "18e", 0.853, 0, 0.25], ["O", "36f", 0.0003, 0.1613, 0.4126]], "relaxed_in": "r²SCAN", "starting_structure": "a calculated one from the Alexandria database", "slab": {"atoms": 56, "thickness_A": 14.7, "surface_cell": {"a": 7.41, "b": 7.41, "gamma": 95.0}}}, "values": {"surface_energy_J_per_m2": 0.66, "work_function_eV": 4.86, "tensile_surface_stress_averaged_over_directions_N_per_m": 0.6, "outer_atoms_move_out_from_slab_middle_A": {"O": -0.07}, "moment_within_spheres_of_topmost_atoms_μB": {"Ru": 0.71}, "their_moment_within_spheres_in_the_crystal_μB": {"Ru": 0.94}}, "ground_state": {"method": "r²SCAN", "program": "dft", "energy_above_hull_meV_per_atom": 0, "magnetic_order": "ferromagnetic"}, "notes_on_the_results": {"notes": ["The remaining notes are on the crystal's structure and ground state.", "The Ru ions lie on a symmetry axis and, by a rough count from the net moment, may have their d level partly filled. Uniform strains that split it led to no clearly lower state, but no run started from a Jahn–Teller distortion that alternates from ion to ion. So r²SCAN could have missed a gap that needs such a distortion, or an order of the orbitals or charges.", "The ground state leaves out spin–orbit coupling, which is strong on Ru, and can change or remove the moments, and with them the order and any gap."]}, "run_times": {"this_property": ["The learned potential PET-OMat, first guess at the structure, which DFT may not use (28 atoms): 13 s on 4 vCPUs (AMD EPYC).", "The learned potential PET-OMat, screening and relaxations of candidate slabs, 4 runs: from 2.1 min (at most 96 atoms, 1 face) to 6.5 min (at most 168 atoms, 8 faces) on 16 vCPUs, summing to 16 min.", "r²SCAN relaxation in a fixed cell, 3 runs (spin-polarised, cell with vacuum): from 8 s (56 atoms, 25 k-points, 7 steps) to 13 s (84 atoms, 20 k-points, 9 steps) on one H100 GPU, summing to 29 s.", "r²SCAN single point, 2 runs (56 atoms, spin-polarised, cell with vacuum): 8 s (48 k-points) and 10 s (64 k-points) on one H100 GPU.", "r²SCAN single point, 2 runs (28 atoms, 576 k-points, spin-polarised): 5.2 to 5.3 min each on 4 vCPUs (Intel Xeon 6975P-C).", "r²SCAN single point, 2 runs (spin-polarised): 3.4 min (28 atoms, 520 k-points) and 8.0 min (84 atoms, 40 k-points, cell with vacuum) on 16 vCPUs.", "r²SCAN single point with band energies (56 atoms, 48 k-points, bands at 14 k-points, spin-polarised, cell with vacuum): 3.5 min on 16 vCPUs (AMD EPYC).", "Together these used 9.0 vCPU-hours and 46 s of an H100.", "These runs were for 3 cuts of its faces together."]}}